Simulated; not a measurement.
{"formula": "C4H4Ag2O4S", "space_group": "P2_1/c", "property": "orbital make-up of the electronic states", "method": {"name": "r²SCAN+rVV10, with Löwdin's projections of the states", "program": "our DFT code", "known_error": "In our tests on 61 crystals, our DFT code and VASP agreed within 0.05 eV on a centre and 1 point on a share nine times in ten, but another choice of orbitals often changes a share by 10 to 60% of itself, and typically moves a centre by 0.1 eV, or by 0.3 for an early metal's d and 0.7 for a metal's p."}, "notes": ["Our DFT code projects the states on free atoms' orbitals, made orthogonal by Löwdin's method, and our own script averages over energy, so counts and shares are approximate.", "A shell's centre is the mean energy of the middle 80% of its filled states, over all its element's atoms, and its marks are the means around their 10% and 90% points. Its count includes its share of the bonds, so a formally empty shell has one too.", "What a shell has below the lowest energy that is counted, as in the 2s bands of N, O and F, is left out, so its count can be short.", "Energies are from the valence-band top, and states are counted down to −12 eV. A shell may have gaps between its marks, so its centre is a mean and needn't be a level. Weight in a distant band can pull a mark far out, and the centre too.", "The shares of the highest filled and the lowest empty state are means over any states that are degenerate with them. Those within 0.3 eV can differ, since a flatter band nearby can outweigh that state.", "The remaining notes are on the crystal's structure and ground state.", "r²SCAN+rVV10 puts Cu's and Ag's filled d levels too high, so such a compound's gap is typically 0.6 to 1.1 eV too narrow, and can close."], "caution": "Some of these results are doubtful; see the notes after them.", "structure": {"cell": {"a": 5.133, "b": 20.441, "c": 6.522, "beta": 109.59}, "sites": [["Ag", "4e", 0.1138, 0.0957, 0.1142], ["Ag", "4e", 0.1703, 0.6528, 0.1256], ["H", "4e", 0.4339, 0.0646, 0.5708], ["H", "4e", 0.4035, 0.564, 0.643], ["H", "4e", 0.4387, 0.6911, 0.5418], ["H", "4e", 0.5049, 0.1943, 0.6756], ["C", "4e", 0.2378, 0.2431, 0.2844], ["C", "4e", 0.2672, 0.5058, 0.238], ["C", "4e", 0.3968, 0.0602, 0.7259], ["C", "4e", 0.4017, 0.1944, 0.7971], ["O", "4e", 0.0088, 0.7477, 0.2233], ["O", "4e", 0.0329, 0.5065, 0.2593], ["O", "4e", 0.3645, 0.1899, 0.287], ["O", "4e", 0.4068, 0.5555, 0.2273], ["S", "4e", 0.1694, 0.1251, 0.7539]], "relaxed_in": "r²SCAN+rVV10", "starting_structure": "a measured one from the Crystallography Open Database"}, "values": {"filled_shells": {"Ag 4d": {"electrons_per_atom": 9.9, "centre_eV": -2.36, "lower_mark_eV": -3.9, "upper_mark_eV": -1.0}, "H 1s": {"electrons_per_atom": 0.6, "centre_eV": -6.35, "lower_mark_eV": -9.1, "upper_mark_eV": -3.3}, "C 2p": {"electrons_per_atom": 2.3, "centre_eV": -6.35, "lower_mark_eV": -8.5, "upper_mark_eV": -3.2}, "O 2p": {"electrons_per_atom": 4.7, "centre_eV": -4.34, "lower_mark_eV": -8.1, "upper_mark_eV": -1.3}, "S 3p": {"electrons_per_atom": 3.9, "centre_eV": -4.12, "lower_mark_eV": -7.4, "upper_mark_eV": -0.5}}, "shares_within_0.3_eV_of_the_valence_band_top_percent": {"Ag 4d": 42, "S 3p": 26, "O 2p": 24, "C 2p": 3, "H 1s": 2, "the rest": 4}, "shares_within_0.3_eV_of_the_conduction_band_bottom_percent": {"O 2p": 11, "C 2p": 7, "S 3p": 5, "H 1s": 5, "Ag 4d": 4, "the rest": 68}, "shares_of_the_highest_filled_state_percent": {"Ag 4d": 40, "S 3p": 27, "O 2p": 26, "H 1s": 2, "C 2p": 2, "the rest": 3}, "shares_of_the_lowest_empty_state_percent": {"O 2p": 10, "Ag 4d": 5, "C 2p": 5, "S 3p": 3, "H 1s": 3, "the rest": 74}}, "ground_state": {"method": "r²SCAN+rVV10", "program": "our DFT code", "energy_above_hull_meV_per_atom": 204, "magnetic_order": "none"}, "notes_on_the_results": {"notes": ["The rest of the states lies in shells that aren't named, such as most elements' outer s, or in no orbital, as between the atoms. At the conduction-band bottom it is so large that the named shells are a poor description. Most metals' empty p shells aren't projected on, so their neighbours' counts and shares take in part of that weight."]}, "run_times": {"this_property": ["Our DFT code, r²SCAN+rVV10 single point with density of states (60 atoms, 60 k-points, 324-point k-mesh for the density of states): 3.0 min on 16 vCPUs (Intel Xeon)."]}}